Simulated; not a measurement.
{"formula": "TiSn2V3(PO4)6", "space_group": "P1", "property": "relaxed structure and formation energy", "method": {"name": "r²SCAN+U (U = 1.4 eV on Ti and 1 eV on V)", "program": "dft", "known_error": "On oxides and halides with a U in our tests, it missed measured formation enthalpies by 0.03 eV per atom and volumes by 1% on average. Its competing phases and elements may have used any of our builds. Put on one zero, their energies agreed within 0.13 meV per atom in nine of ten, but about one magnetic run in fifty ended in another state."}, "notes": ["A learned potential took the relaxation's first steps, and DFT finished it. No distortion of lower symmetry was looked for, except any that an order of spins or orbitals brings, so the crystal may be unstable against one.", "The values with spin–orbit coupling rest on a further run, with no atom moved and the spins started along c. All the others leave it out.", "The hull is built from a list of measured and predicted phases of these elements, in the same method. Most of those were relaxed by a learned potential and then loosely by DFT, which in a few left the potential's cell as it was.", "The energies of the metals with a U, and of O₂, F₂ and Cl₂, each have a shift that is fitted to measured formation enthalpies.", "A label such as Sn1 counts that element's sites, in the structure's order.", "In our tests on oxides, the gap in r²SCAN with a U missed measured ones by 0.5 eV on average, and was about as often too wide as too narrow.", "r²SCAN+U can choose the wrong magnetic order, or give one to a crystal that really has none.", "With a U, an order of the d orbitals can distort a crystal far more than it really does."], "caution": "Some of these results are doubtful; see the notes after them.", "values": {"formation_energy_eV_per_atom": -2.486, "energy_above_hull_meV_per_atom": 30, "band_gap_eV": 0.59, "gap_is_direct": false, "least_direct_gap_eV": 0.61, "density_g_per_cm3": 3.54, "volume_Å3_per_atom": 13.12, "magnetic_order": "ferromagnetic", "kind_of_order_is_decided_in_this_method": true, "net_moment_μB_per_formula_unit": 5.0, "formation_energy_with_spin_orbit_eV_per_atom": -2.485, "band_gap_with_spin_orbit_eV": 0.59, "dimensions_of_bonding": 3, "is_polar": true, "nearest_neighbours_Å": {"P–O": 1.51, "V–O": 1.85, "Ti–O": 1.92, "Sn–O": 2.21}, "neighbours": {"Ti": "6 O at 1.92 to 1.99 Å [TiO₆ octahedron]", "Sn1 and Sn2": "3 O at 2.21 to 2.25 Å [distorted SnO₃ trigonal pyramid]", "V1 and V3": "6 O at 1.89 to 2.09 Å [VO₆ octahedron, uneven bonds, angles 77 to 104°]", "V2": "6 O at 1.85 to 1.97 Å [VO₆ octahedron, angles 86 to 93°]", "P1, P2, P3, P4, P5 and P6": "4 O at 1.51 to 1.57 Å", "O1, O4, O8, O9, O10, O11, O13, O15, O16, O17, O18 and O22": "1 P at 1.51 to 1.55 Å and 1 V at 1.85 to 1.97 Å (P–O–V 138 to 157°)", "O2, O7, O12, O14, O19 and O24": "1 P at 1.56 to 1.57 Å, 1 V at 2.05 to 2.09 Å and 1 Sn at 2.21 to 2.25 Å", "O3, O5, O6, O20, O21 and O23": "1 P at 1.52 to 1.53 Å and 1 Ti at 1.92 to 1.99 Å (P–O–Ti 149 to 160°)"}, "shortest_distances_of_other_pairs_Å": {"Sn–V": 3.06, "Ti–Sn": 3.98}, "lowest_mixture_of_other_formulas": [{"formula": "VPO4", "space_group": "Cmcm", "share_of_atoms": 0.5, "formation_energy_eV_per_atom": -2.574, "structure_is_from": "the Materials Project"}, {"formula": "Ti4Sn(PO4)6", "space_group": "R-3", "share_of_atoms": 0.243, "formation_energy_eV_per_atom": -2.755, "structure_is_by_analogy": true}, {"formula": "SnPO4", "space_group": "P2_1/c", "share_of_atoms": 0.167, "formation_energy_eV_per_atom": -2.233, "structure_is_by_analogy": true}, {"formula": "Sn3(PO4)2", "space_group": "P2_1/c", "share_of_atoms": 0.09, "formation_energy_eV_per_atom": -2.084, "structure_is_from": "the Materials Project"}], "energy_above_that_mixture_meV_per_atom": 30}, "structure": {"cell": {"a": 8.348, "b": 8.365, "c": 9.163, "alpha": 62.86, "beta": 63.15, "gamma": 60.1}, "sites": [["Ti", "1a", 0, 0, 0], ["Sn", "1a", 0.3193, 0.3306, 0.0191], ["Sn", "1a", 0.8261, 0.8325, 0.5094], ["V", "1a", 0.1976, 0.1996, 0.4108], ["V", "1a", 0.5018, 0.5005, 0.4988], ["V", "1a", 0.7006, 0.7039, 0.903], ["P", "1a", 0.1046, 0.8174, 0.6929], ["P", "1a", 0.321, 0.6034, 0.1952], ["P", "1a", 0.3877, 0.11, 0.6897], ["P", "1a", 0.6026, 0.8877, 0.1908], ["P", "1a", 0.8166, 0.3907, 0.6905], ["P", "1a", 0.8809, 0.3215, 0.1951], ["O", "1a", 0.0009, 0.3804, 0.5429], ["O", "1a", 0.0646, 0.2794, 0.2341], ["O", "1a", 0.0765, 0.836, 0.8625], ["O", "1a", 0.0804, 0.0076, 0.549], ["O", "1a", 0.1494, 0.7872, 0.1527], ["O", "1a", 0.2224, 0.0769, 0.8509], ["O", "1a", 0.2777, 0.4265, 0.2284], ["O", "1a", 0.2998, 0.6618, 0.6446], ["O", "1a", 0.3419, 0.5899, 0.3592], ["O", "1a", 0.3775, 0.099, 0.5319], ["O", "1a", 0.3922, 0.3039, 0.6554], ["O", "1a", 0.4208, 0.0697, 0.2252], ["O", "1a", 0.5009, 0.5951, 0.0443], ["O", "1a", 0.5816, 0.9442, 0.7173], ["O", "1a", 0.5967, 0.7119, 0.3468], ["O", "1a", 0.6013, 0.8777, 0.0288], ["O", "1a", 0.6578, 0.4063, 0.6356], ["O", "1a", 0.7077, 0.3332, 0.355], ["O", "1a", 0.7495, 0.5839, 0.7246], ["O", "1a", 0.7827, 0.9233, 0.1512], ["O", "1a", 0.8375, 0.222, 0.8533], ["O", "1a", 0.8684, 0.5027, 0.0422], ["O", "1a", 0.9219, 0.1523, 0.1427], ["O", "1a", 0.9408, 0.758, 0.7182]], "relaxed_in": "r²SCAN+U (U = 1.4 eV on Ti and 1 eV on V)", "before_relaxation": {"source": "a calculated one from the Materials Project", "space_group": "R3", "cell": {"a": 8.654, "c": 22.501}, "sites": [["Ti", "3a", 0, 0, 0], ["Sn", "3a", 0, 0, 0.1509], ["Sn", "3a", 0, 0, 0.6472], ["V", "3a", 0, 0, 0.2961], ["V", "3a", 0, 0, 0.5003], ["V", "3a", 0, 0, 0.794], ["P", "9b", 0.0006, 0.2867, 0.897], ["P", "9b", 0.0464, 0.6679, 0.0644], ["O", "9b", 0.0183, 0.2, 0.84], ["O", "9b", 0.0175, 0.8171, 0.3406], ["O", "9b", 0.0251, 0.8362, 0.0588], ["O", "9b", 0.0282, 0.1929, 0.5611], ["O", "9b", 0.1515, 0.6873, 0.1215], ["O", "9b", 0.1547, 0.4737, 0.6205], ["O", "9b", 0.1659, 0.6889, 0.4018], ["O", "9b", 0.169, 0.4754, 0.9016]]}}, "notes_on_the_results": {"notes": ["The crystal's relaxation began in space group R3 with 36 atoms in the primitive cell, and didn't keep that symmetry.", "Through its 6 O, Ti shares corners with 6 P. Through its 3 O, each Sn shares a face with 1 V, and corners with 3 P. Through their 6 O, V1 and V3 each share a face with 1 Sn, and corners with 6 P. Through its 6 O, V2 shares corners with 6 P. Through its 4 O, each P shares corners with 1 Ti, 1 Sn and 3 V.", "Without a learned potential's first steps, DFT ends in a similar structure, which isn't clearly lower.", "The formation energy is relative to Ti's fitted energy, grey Sn, V's fitted energy, black P (measured enthalpies usually start from red P or else from white P, which lies higher) and O₂'s fitted energy.", "No other structure of this formula was found to lie lower.", "Occupations of the d shells' natural orbitals, out of 1 for each spin, with U = 1.4 eV on Ti and 1 eV on V: Ti, 0.27, 0.26, 0.17 × 2, 0.16 in both spins; V3, majority 0.98, 0.97, 0.23, 0.22, 0.13 and minority 0.20, 0.19, 0.10, 0.07 × 2; V2, majority 0.98, 0.31, 0.29, 0.25, 0.23 and minority 0.27, 0.25, 0.16 × 2, 0.11; V1, majority 0.98, 0.97, 0.24, 0.21, 0.13 and minority 0.21, 0.19, 0.10, 0.07 × 2.", "The electrons with a U may settle in several states, and this is the lowest that a search found in this cell. The orbitals with a U have less symmetry than the starting structure, and the atoms were free to follow.", "The band gap is indirect, from a point near k = (0.57, 0.33, −0.11) to Γ. Both edges of the gap belong to the majority spin. The least direct gap within one spin lies at Γ. Here k is in the reciprocal axes of the conventional cell."]}, "run_times": {"relaxation_and_ground_state": ["The learned potential PET-OMat, first guess at the structure, which DFT may not use (36 atoms): 11 s on 4 vCPUs (Intel Xeon).", "r²SCAN+U single point, 2 runs (36 atoms, 25 k-points, spin-polarised): 43 to 48 s each on 16 vCPUs (AMD EPYC).", "r²SCAN+U search for the lowest filling of the orbitals, 2 runs (36 atoms, 9 k-points, spin-polarised, light settings): 27 min each on 4 vCPUs (AMD EPYC).", "r²SCAN+U search for the lowest filling of the orbitals, 4 runs (36 atoms, 8 k-points, spin-polarised, light settings): 34 s to 7.1 min each on 16 vCPUs (AMD EPYC), summing to 13 min.", "r²SCAN+U single point, 94 runs: from 13 s (36 atoms, 12 k-points, spin-polarised, light settings) to 5.4 min (72 atoms, 24 k-points, spin-polarised, light settings) on 16 vCPUs (AMD EPYC), summing to 3.3 h.", "r²SCAN+U relaxation, 19 runs (spin-polarised): from 80 s (36 atoms, 3×3×3 k-mesh, 6 steps) to 23 min (36 atoms, 98 k-points, 30 steps) on 16 vCPUs (AMD EPYC), summing to 1.8 h.", "r²SCAN+U single point with band energies, 3 runs (36 atoms, spin-polarised): from 45 s (3×3×3 k-mesh, bands at 18 k-points) to 4.1 min (80 k-points, bands at 197 k-points) on 16 vCPUs (AMD EPYC), summing to 6.8 min.", "r²SCAN+U+SOC single point with band energies (36 atoms, 3×3×3 k-mesh, bands at 18 k-points): 1.9 min on 16 vCPUs (AMD EPYC).", "Together these used 91 vCPU-hours."]}}